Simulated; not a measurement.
{"formula": "Ir3Zn8", "space_group": "C2/m", "property": "relaxed structure and formation energy", "method": {"name": "r²SCAN", "program": "our DFT code", "known_error": "On alloys and other crystals with few anions or none in our tests, it missed measured formation enthalpies by 0.05 eV per atom and volumes by 1.5% on average. Its competing phases and elements may have used any of our builds. Put on one zero, their energies agreed within 0.13 meV per atom in nine of ten, but about one magnetic run in fifty ended in another state."}, "notes": ["A learned potential took the relaxation's first steps, and DFT finished it. No distortion of lower symmetry was looked for, except any that an order of spins or orbitals brings, so the crystal may be unstable against one.", "The values with spin–orbit coupling rest on a further run, with no atom moved. All the others leave it out. In our tests on six compounds, our DFT code and VASP differed by 0.01 eV per atom on average in the coupling's effect on the formation energy.", "The hull is built from a list of measured and predicted phases of these elements, in the same method. Most of those were relaxed by a learned potential and then loosely by DFT, which in a few left the potential's cell as it was.", "In our tests the cohesive energies of 22 transition metals missed by 0.4 eV per atom on average, and a compound carries its elements' errors in proportion.", "The states at the Fermi level are averaged over about 0.1 eV.", "A label such as Ir1 counts that element's sites, in the structure's order.", "The formation energy is relative to fcc Ir and hcp Zn.", "Our list of phases has no other structure of this formula, so none was compared."], "structure": {"cell": {"a": 9.332, "b": 3.133, "c": 10.555, "beta": 104.06}, "sites": [["Ir", "2a", 0, 0, 0], ["Ir", "4i", 0.0956, 0, 0.6447], ["Zn", "4i", 0.1783, 0, 0.2734], ["Zn", "4i", 0.272, 0, 0.9084], ["Zn", "4i", 0.3678, 0, 0.5434], ["Zn", "4i", 0.4547, 0, 0.1792]], "relaxed_in": "r²SCAN", "before_relaxation": {"source": "a calculated one from the Alexandria database", "space_group": "C2/m", "cell": {"a": 9.503, "b": 3.158, "c": 10.715, "beta": 104.25}, "sites": [["Ir", "2a", 0, 0, 0], ["Ir", "4i", 0.0945, 0, 0.6456], ["Zn", "4i", 0.1796, 0, 0.2756], ["Zn", "4i", 0.273, 0, 0.9085], ["Zn", "4i", 0.3685, 0, 0.5419], ["Zn", "4i", 0.4553, 0, 0.1789]]}}, "values": {"formation_energy_eV_per_atom": -0.238, "energy_above_hull_meV_per_atom": 50, "cohesive_energy_eV_per_atom": 3.25, "band_gap_eV": 0.0, "states_at_fermi_level_per_eV_per_atom": 0.24, "unenhanced_sommerfeld_coefficient_mJ_per_K2_per_mol_of_atoms": 0.55, "density_g_per_cm3": 12.2, "volume_Å3_per_atom": 13.61, "magnetic_order": "none", "formation_energy_with_spin_orbit_eV_per_atom": -0.224, "band_gap_with_spin_orbit_eV": 0.0, "states_at_fermi_level_with_spin_orbit_per_eV_per_atom": 0.25, "dimensions_of_bonding": 3, "is_polar": false, "nearest_neighbours_Å": {"Ir–Zn": 2.56, "Zn–Zn": 2.6}, "neighbours": {"Ir1": "12 Zn at 2.57 to 2.96 Å", "Ir2": "11 Zn at 2.56 to 2.99 Å", "Zn1": "4 Ir (2 at 2.60, 1 at 2.89 and 1 at 2.96 Å) and 8 Zn (6 at 2.60 to 2.61 and 2 at 2.97 to 2.98 Å)", "Zn2": "8 Zn at 2.60 to 2.95 Å and 4 Ir (2 at 2.63, 1 at 2.87 and 1 at 2.93 Å)", "Zn3": "7 Zn at 2.60 to 2.99 Å and 5 Ir (2 at 2.62, 2 at 2.65 and 1 at 2.99 Å)", "Zn4": "4 Ir (2 at 2.56 and 2 at 2.57 Å) and 8 Zn at 2.61 to 2.99 Å"}, "shortest_distances_of_other_pairs_Å": {"Ir–Ir": 3.13}, "lowest_mixture_of_other_formulas": [{"formula": "Ir4Zn9", "space_group": "I4/mmm", "share_of_atoms": 0.545, "formation_energy_eV_per_atom": -0.305, "structure_is_from": "our own calculations"}, {"formula": "Ir3Zn10", "space_group": "Cm", "share_of_atoms": 0.455, "formation_energy_eV_per_atom": -0.266, "structure_is_by_analogy": true}], "energy_above_that_mixture_meV_per_atom": 50}, "notes_on_the_results": {"notes": ["The relaxed crystal is itself among the listed phases, one from Alexandria.", "No lower state came from starting with parallel spins."]}, "run_times": {"relaxation_and_ground_state": ["The learned potential PET-MAD, first guess at the structure, which DFT may not use (11 atoms): 12 s on 4 vCPUs (AMD EPYC).", "Our DFT code, r²SCAN single point, 2 runs (11 atoms): 14 s (240 k-points, light settings) and 16 s (80 k-points, spin-polarised) on 4 vCPUs (AMD EPYC).", "Our DFT code, r²SCAN single point, 3 runs (11 atoms): from 10 s to 11 s (both of those: 240 k-points, spin-polarised, light settings) on 16 vCPUs (AMD EPYC), summing to 31 s.", "Our DFT code, r²SCAN relaxation, 2 runs (11 atoms): 15 s (288 k-points, 6 steps) and 21 s (640 k-points, 4 steps) on 16 vCPUs (AMD EPYC).", "Our DFT code, r²SCAN single point with band energies (11 atoms, 405 k-points, bands at 424 k-points): 18 s on 16 vCPUs (AMD EPYC).", "Our DFT code, r²SCAN single point with density of states (11 atoms, 144 k-points, 1,152-point k-mesh for the density of states): 12 s on 16 vCPUs (AMD EPYC).", "Our DFT code, r²SCAN+SOC single point with density of states (11 atoms, 144 k-points, 1,152-point k-mesh for the density of states): 47 s on 16 vCPUs (AMD EPYC).", "Together these used 41 vCPU-minutes."]}}